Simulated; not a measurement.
{"formula": "C30H20Cd3N14S12", "space_group": "P-1", "property": "band gap under pressure", "method": {"name": "r²SCAN+rVV10, from cells of slightly less and more volume with the shape and atoms relaxed, at 0 K", "program": "dft", "known_error": "In our tests of r²SCAN on nine mostly stiff crystals without moments, the gap's dE/d ln V was on average 1.0 eV from the measured one and its dE/dP 7 meV per GPa, though a soft crystal's error per GPa can be many times that."}, "notes": ["Its molecules, chains or layers are only weakly bound to one another, so the modulus, and any slope per GPa, is rough.", "The remaining notes are on the crystal's structure and ground state.", "The gap in r²SCAN+rVV10 is typically 20 to 30% too narrow, by our tests."], "caution": "Some of these results are doubtful; see the notes after them.", "structure": {"cell": {"a": 5.705, "b": 10.752, "c": 17.448, "alpha": 88.85, "beta": 86.14, "gamma": 89.02}, "sites": [["Cd", "1a", 0, 0, 0], ["Cd", "2i", 0.1105, 0.6493, 0.425], ["C", "2i", 0.0392, 0.1147, 0.3611], ["C", "2i", 0.038, 0.9784, 0.2297], ["C", "2i", 0.1286, 0.9737, 0.6477], ["C", "2i", 0.2075, 0.1369, 0.3007], ["C", "2i", 0.2096, 0.0661, 0.2346], ["C", "2i", 0.2352, 0.7266, 0.946], ["C", "2i", 0.2316, 0.3483, 0.1819], ["C", "2i", 0.2353, 0.4353, 0.123], ["C", "2i", 0.3728, 0.5118, 0.587], ["C", "2i", 0.3527, 0.7447, 0.2672], ["C", "2i", 0.404, 0.2023, 0.5362], ["C", "2i", 0.4135, 0.5621, 0.7773], ["C", "2i", 0.422, 0.4765, 0.8366], ["C", "2i", 0.4097, 0.3488, 0.2332], ["C", "2i", 0.4893, 0.8814, 0.0671], ["N", "2i", 0.1261, 0.0382, 0.7126], ["N", "2i", 0.2146, 0.2449, 0.5319], ["N", "2i", 0.2482, 0.6388, 0.9866], ["N", "2i", 0.3059, 0.9327, 0.0729], ["N", "2i", 0.4039, 0.5207, 0.1156], ["N", "2i", 0.4412, 0.5339, 0.4103], ["N", "2i", 0.4688, 0.2029, 0.7374], ["H", "2i", 0.0288, 0.9197, 0.1804], ["H", "2i", 0.0355, 0.1667, 0.4136], ["H", "2i", 0.0913, 0.2817, 0.1862], ["H", "2i", 0.1055, 0.4398, 0.0804], ["H", "2i", 0.2568, 0.1053, 0.7198], ["H", "2i", 0.2685, 0.993, 0.6043], ["H", "2i", 0.2712, 0.5591, 0.7393], ["H", "2i", 0.2945, 0.4037, 0.8472], ["H", "2i", 0.3395, 0.0781, 0.1869], ["H", "2i", 0.3925, 0.5821, 0.0691], ["S", "2i", 0.1104, 0.5759, 0.5861], ["S", "2i", 0.0989, 0.674, 0.274], ["S", "2i", 0.2131, 0.8483, 0.8889], ["S", "2i", 0.257, 0.1919, 0.9408], ["S", "2i", 0.3358, 0.8608, 0.4583], ["S", "2i", 0.4212, 0.2501, 0.3137]], "relaxed_in": "r²SCAN+rVV10", "starting_structure": "a measured one from the Crystallography Open Database"}, "values": {"gap_slope_with_pressure_meV_per_GPa": 37.1, "gap_slope_with_log_volume_eV": -0.5, "least_direct_gap_slope_with_log_volume_eV": -0.52, "hydrostatic_bulk_modulus_GPa": 13.5}, "ground_state": {"method": "r²SCAN+rVV10", "program": "dft", "energy_above_hull_meV_per_atom": 249, "band_gap_eV": 2.15, "magnetic_order": "none"}, "notes_on_the_results": {"notes": ["With 2% less and more volume (steps of 0.02 in ln V), and the shape and atoms relaxed, the pressure changes by +0.29 and −0.25 GPa, which is a bulk modulus of 13.5 GPa. Each 1% of volume changes a by 0.23%, b by 0.28% and c by 0.50%, and the angles too.", "The r²SCAN+rVV10 gap changes by +10 meV when squeezed and by −10 meV when stretched, so dE/d ln V is −0.50 eV and dE/dP is 37.1 meV per GPa.", "The least direct gap changes by +11 meV when squeezed and by −10 meV when stretched, so its dE/d ln V is −0.52 eV and its dE/dP is 38.6 meV per GPa.", "A slope of under 1 eV in the volume is within the method's error, so even its sign is unsure."]}, "run_times": {"this_property": ["r²SCAN+rVV10 relaxation in a fixed cell, 11 runs (79 atoms, 42 k-points): from 41 s (1 step) to 5.1 min (9 steps) on 16 vCPUs, summing to 28 min.", "r²SCAN+rVV10 single point with band energies, 3 runs (79 atoms, 12 k-points): from 23 s (bands at 33 k-points) to 35 s (bands at 34 k-points) on 16 vCPUs, summing to 86 s.", "Together these used 7.9 vCPU-hours."]}}